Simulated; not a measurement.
{"fragment": "SiHOH", "formula": "SiH2O", "face": "Mo₅Si₃(110)", "about": "Part of a network of reactions for the thermal atomic layer deposition of Mo5Si3 on itself. The slab was cut from the crystal at rev-vdW-DF2's lattice (a = 9.661, c = 4.905 Å), and is 6.8 Å thick, with its lowest 39% of atoms held and Si outermost. In rev-vdW-DF2 it had the lowest surface energy of 18 endings of 3 low-index faces that aren't polar, each in its smallest cell, at chemical potentials midway between those of the film's equilibria with its two neighbouring solids. In rev-vdW-DF2's tests of this slab with Cl, CO and an adatom, a finer k-mesh than the energies' moved an energy of adsorption by up to 0.01 eV (0.7%), a wider cell (where the site was the same) by 0.010 eV (0.5%), and more held layers by 0.11 eV (5.8%), where the percentages are of those energies' mean size.", "method": "Plane-wave PAW DFT. rev-vdW-DF2 made the structures and vibrations, from starts that learned potentials proposed, and r²SCAN+rVV10, optB88-vdW and RPBE are single points on those structures. optB88-vdW is close kin to rev-vdW-DF2, so their agreement shows little, and RPBE has no dispersion, so it binds large fragments too weakly. A star marks what is adsorbed. Each fragment is alone in its cell on a clean face, where a film that grows is crowded and rough. Energies are electronic, with no zero-point energy unless they say so. The slab is Mo30Si24, with its lowest 21 atoms held, in a cell of 1.01 nm² by 22.5 Å, with a dipole correction. Its k-mesh is 2×2 shifted for structures and 3×3 for energies, which are extrapolated from a Gaussian smearing of 0.2 eV. Each energy had a search for lower electronic states. rev-vdW-DF2's also tested for a magnet, and the other methods have spin only where it found one. Free molecules and solids were relaxed in rev-vdW-DF2 too, in cells and meshes of their own, and each method has one cutoff for them and the slab. Atoms count as bonded within 1.22 times the sum of their covalent radii plus 0.1 Å, and hollows of different stacking aren't told apart. Wavenumbers are with the slab held still, so by the reduced mass the stretch of a bond to one of its atoms is too low, by up to about half where that atom is much the lighter.", "search": "The learned potential PET-MAD relaxed 40 starts, which were made by docking it at random sites. It then tried 16 changes to the lowest. Another learned potential relaxed 96 more starts. DFT relaxed 5 of the proposed structures.", "known_errors": ["Against 9 binding energies of H, O and small molecules on Ru, Rh and Ir, derived from measurements, the mean absolute error was 0.33 eV (29% of the mean size) in rev-vdW-DF2, 0.49 (43%) in r²SCAN+rVV10, 0.33 (29%) in optB88-vdW and 0.29 (25%) in RPBE. In rev-vdW-DF2, all of them were too strong. RPBE's error is mostly that of NH₃ and two alkanes, which it binds too weakly or not at all. In rev-vdW-DF2, 7 differences between them of over 0.2 eV (0.61 on average) were 25% off, and 100% had the right sign. So rev-vdW-DF2 missed our pass mark (0.2 eV and 25%, with differences under 50% off and 85% right in sign). Trends between faces are barely tested. No measured case had a halogen, a precursor or a large ligand, or was on Mo or a compound.", "A random 75 early fragments were searched again, about three times as hard and from another seed. In rev-vdW-DF2 that found a state over 0.1 eV lower (3% of a mean formation energy) in 6 of them, by at most 0.8 eV. The larger ones among them had had about 50 to 65 starts on PET-MAD, where later ones have 112."], "first_starts_that_became_something_else_on_PET-MAD": {"SiOH* + H*": 3, "OH* + SiH*": 1, "OH* + H* + Si*": 1}, "formation_energy_eV": {"reaction": "H2O(g) + SiH4(g) → SiHOH* + 2 H2(g)", "rev-vdW-DF2": -1.62, "r²SCAN+rVV10": -1.66, "optB88-vdW": -1.62, "RPBE": -1.01, "range": "0.65 eV, 44% of their mean size (0.04 eV without RPBE)", "signs": "agree"}, "in_rev-vdW-DF2": {"bonded": "Si to 2 Mo", "bonds_to_the_slab_Å": {"Si3–Mo(s)": [2.54, 2.54]}, "own_bonds_Å": {"O1–H2": 0.97, "O1–Si3": 1.67, "Si3–H4": 1.5}, "bader_charge_e": -0.02, "bader_charges_e": {"O1": -1.36, "H2": 0.56, "Si3": 1.42, "H4": -0.64}, "work_function_eV": {"clean": 4.92, "with_it": 5.19}, "d_band_centre_of_the_bonded_atoms_when_clean_eV": -0.32, "largest_move_of_a_slab_atom_Å": 0.14, "wavenumbers_cm-1": "48 95 163 183 300 325 536 769 814 893 2103 3679", "poses_and_their_eV_above_it_on_the_structures_mesh": [["Si to 2 Mo", 0.0], ["Si to 2 Mo", 0.04], ["Si to 2 Mo and 1 Si; H to 1 Mo", 0.05], ["Si to 1 Mo and 1 Si", 0.33]], "structure_Å": "O1 0.00 0.00 2.38; H2 0.66 -0.62 2.04; Si3 -0.89 0.83 1.24; H4 -1.77 1.65 2.12; Mo(s) 0.16 1.76 -0.88; Mo(s) -1.74 -0.28 -0.89"}, "run_times": ["a search for a fragment's poses with the learned potential PET-MAD (58 atoms): 167 s on 16 vCPUs (Intel Xeon).", "relaxations with a learned potential, and not DFT (58 atoms): 10 s on one shared H100.", "rev-vdW-DF2 relaxation of a slab, 6 runs (54 to 58 atoms): 20 to 113 s each on 16 vCPUs (AMD EPYC, Intel Xeon).", "rev-vdW-DF2 single point on a slab, with a search for lower electronic states, 3 runs (54 to 58 atoms): 14 to 176 s each on 16 vCPUs (AMD EPYC, Intel Xeon).", "r²SCAN+rVV10 single point on a slab, with a search for lower electronic states, 2 runs (54 to 58 atoms): 103 to 105 s each on 16 vCPUs (Intel Xeon).", "optB88-vdW single point on a slab, with a search for lower electronic states, 2 runs (54 to 58 atoms): 19 to 37 s each on 16 vCPUs (AMD EPYC).", "RPBE single point on a slab, with a search for lower electronic states, 2 runs (54 to 58 atoms): 16 to 32 s each on 16 vCPUs (AMD EPYC).", "rev-vdW-DF2 force constants of an adsorbate by finite differences in the DFT code (58 atoms): 213 s on 16 vCPUs (AMD EPYC)."]}